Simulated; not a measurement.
{"formula": "Ba2Mg3Si4", "space_group": "C2/m", "property": "electric field gradients and quadrupole couplings", "method": {"name": "r²SCAN", "program": "dft", "known_error": "In our tests on 74 crystals, 83 quadrupole couplings of various elements lay typically 10% from the measured ones, and within 25% four times in five, though small ones can be far off."}, "notes": ["The gradients are for atoms at rest. Vzz is the tensor's principal value of largest size. A coupling is the size of eQVzz/h, for the isotope's tabulated quadrupole moment Q (Stone, IAEA, INDC(NDS)-0833, 2021). A site's number counts its element's sites in the structure's order."], "caution": "Some of these results are doubtful; see the notes after them.", "structure": {"cell": {"a": 12.092, "b": 4.628, "c": 15.677, "beta": 94.85}, "sites": [["Ba", "4i", 0.0596, 0, 0.3654], ["Ba", "4i", 0.1585, 0, 0.0898], ["Mg", "4i", 0.1042, 0, 0.8448], ["Mg", "4i", 0.2192, 0, 0.5688], ["Mg", "4i", 0.3388, 0, 0.2948], ["Si", "4i", 0.2787, 0, 0.7455], ["Si", "4i", 0.401, 0, 0.4702], ["Si", "4i", 0.4407, 0, 0.0577], ["Si", "4i", 0.4754, 0, 0.7954]], "relaxed_in": "r²SCAN", "starting_structure": "a calculated one from the Materials Project"}, "values": {"sites": {"Ba1": {"Vzz_1e21_V_per_m2": 8.38, "asymmetry": 0.21, "isotope": "137Ba", "quadrupole_coupling_size_MHz": 47.8, "highest_NQR_line_MHz": 24.1}, "Ba2": {"Vzz_1e21_V_per_m2": -2.89, "asymmetry": 0.67, "isotope": "137Ba", "quadrupole_coupling_size_MHz": 16.5, "highest_NQR_line_MHz": 8.84}, "Mg1": {"Vzz_1e21_V_per_m2": -0.33, "asymmetry": 0.35, "Vzz_axis": "at 22° to its shortest bond (to Si)", "isotope": "25Mg", "quadrupole_coupling_size_MHz": 1.58, "highest_NQR_line_MHz": 0.463}, "Mg2": {"Vzz_1e21_V_per_m2": -0.35, "asymmetry": 0.81, "Vzz_axis": "at 57° to its shortest bond (to Si)", "isotope": "25Mg", "quadrupole_coupling_size_MHz": 1.7, "highest_NQR_line_MHz": 0.465}, "Mg3": {"Vzz_1e21_V_per_m2": 0.4, "asymmetry": 0.68, "Vzz_axis": "at 25° to its shortest bond (to Si)", "isotope": "25Mg", "quadrupole_coupling_size_MHz": 1.94, "highest_NQR_line_MHz": 0.541}, "Si1": {"Vzz_1e21_V_per_m2": 3.1, "asymmetry": 0.06}, "Si2": {"Vzz_1e21_V_per_m2": 4.06, "asymmetry": 0.12}, "Si3": {"Vzz_1e21_V_per_m2": 1.85, "asymmetry": 0.08}, "Si4": {"Vzz_1e21_V_per_m2": 2.64, "asymmetry": 0.32}}}, "ground_state": {"method": "r²SCAN", "program": "dft", "energy_above_hull_meV_per_atom": 0, "magnetic_order": "none"}, "notes_on_the_results": {"notes": ["At Ba1, Ba2, Si1, Si2, Si3 and Si4, a coarser mesh of k-points may change the gradient by up to a quarter, or by 0.04 × 10²¹ V/m² where it is small.", "Where the asymmetry is near 1, Vzz's sign and axis say little."]}, "run_times": {"this_property": ["r²SCAN single point with electric field gradients, 2 runs (18 atoms): 19 s (240 k-points) and 36 s (480 k-points) on 16 vCPUs (AMD EPYC)."]}}